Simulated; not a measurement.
{"what": "Decomposition of Al(CH3)2F in the gas", "formula": "AlC2H6F", "about": "The first step by which one uncharged molecule falls into two, in the gas, which competes with atomic layer deposition. Routes of several steps, chains of radicals, reactions between molecules and those on surfaces weren't searched, and any of them can be far faster. The molecule is a precursor, a co-reactant or a possible by-product of a cycle that deposits a conductor, and may never have been made. Formulas show which atoms are joined, and no multiple bonds.", "method": {"program": "The DFT code, in Gaussian basis sets, with all electrons and scalar relativity (X2C), but for the values that are marked as in plane waves.", "search": "The learned potential OrbMol-v2 searched each species' shapes, conformers and spins. It also ranked the breaking of every bond outside a ring, and the usual eliminations, in which an atom or group moves through a ring of up to six to another that then leaves. It sought the saddles of up to six with low products. DFT followed the loss of each ligand from a metal, and what the potential found likeliest of the rest. Retro-ene steps, those that break two bonds of a ring, and most within one alkyl group weren't searched.", "structures": "The lowest few forms of each low spin, and the saddles, were relaxed in PBE0-D3(BJ), which also gave the harmonic vibrations. That used x2c-TZVPPall on C and H, and the energies' basis on other atoms.", "energies": "Single points on those structures, each with a search for lower electronic states, in x2c-TZVPPall (quadruple zeta from K on) with added diffuse functions, and with no counterpoise correction. Open shells are unrestricted, and so is a singlet where that lowers it. Each species has the spin that is lowest in ωB97M-V, which is the main method, and a saddle has the molecule's. ωB97M(2) is a double hybrid, which can fail badly for a partly filled d shell.", "CCSD(T)": "On restricted Hartree–Fock orbitals, in x2c-TZVPPall, plus MP2's change on going to x2c-QZVPPall with added diffuse functions. Hf to Hg instead have cc-pwCVTZ-PP and cc-pwCVQZ-PP, with core potentials. The valence is correlated, with any shells just under it. It isn't extrapolated to a complete basis.", "plane_waves": "Four functionals that are used on metals' surfaces are shown for comparison, and enter no rate. They are PAW single points on the same structures and spins, with 10 Å or more between periodic images, and cutoffs centred on 510 or 570 eV. RPBE has no dispersion, and optB88-vdW is close kin to rev-vdW-DF2, so their agreement shows little.", "thermal_terms": "An ideal gas of rigid rotors with unscaled harmonic vibrations, in one conformer. The entropy of modes under about 100 cm⁻¹ is damped by Grimme's formula. All the methods share these terms, and the spin–orbit shift.", "charges_and_bond_orders": "Intrinsic charges come from the DFT code's own form of intrinsic atomic orbitals, and bond orders are Wiberg–Mayer indices in similar orbitals.", "rates": "A channel with a saddle has transition-state theory's rate, with no tunnelling. One without is a rough ceiling, as no path was calculated: the equilibrium constant, times the rate at which its products would rejoin at every collision of hard spheres 5 Å across. That ceiling and kT/h cap every channel. A barrier to rejoining, a change of spin or the need to line up can make the real rate lower by powers of ten. Each is then slowed to 100 Pa of N2 by Lindemann and Hinshelwood's formula, with strong collisions and harmonic states. They're forward rates alone, and an error of 10 kJ/mol changes one 8-fold at 300 °C. The shared entropies' error can be tenfold too, and isn't in the spread."}, "check_against_measurements": "On 36 measured main-group bond enthalpies (nearly all to H, halogens or alkyls, and none of them to Ga or In), ωB97M-V is off by a mean of 10 kJ/mol (3.1%), and passes the marks that were set beforehand. A check on 9 measured activation energies (of β-hydride elimination from alkyls of B, Al and Ga, and of the decay of SiH4, Si2H6 and GeH4) missed its marks, as only 5 gave a saddle in PBE0. With ωB97M-V added for such saddles, 9 of the same cases give one, and ωB97M-V is off by a mean of 10 kJ/mol (6.3%), and most on Si2H6, whose saddle lies under its products. Its changes between like molecules are 83% off, and too few are clear for a verdict. Those had too few cases like this molecule's fastest channel to check it. Against 5 measured rates of silanes' and aluminium alkyls' eliminations at high pressure, the rates were off by a mean factor of 18.1 in ωB97M-V, 19.8 in PBE0-D3(BJ) and 86.0 in r²SCAN-D4. As free-energy barriers, in ωB97M-V, 8 differences between them of over 0.2 eV (0.68 on average) were 29% off, and 100% had the right sign. So ωB97M-V missed our pass mark (tenfold, with differences under 50% off and 85% right in sign). No transition metal's rate was checked, nor the slowing at low pressure.", "searched": {"starts_of_the_molecule": 20, "channels_ranked_by_the_learned_potential": 7, "saddles_sought": 2, "saddles_that_it_found": 2}, "doubts": ["Some of these results are doubtful; see the notes after them."], "channels": [{"reaction": "Al(CH3)2F → Al(CH3)F + CH3", "how": "a ligand leaves the metal", "products_less_the_molecule": {"enthalpy_at_298_K_kJ_per_mol": {"ωB97M-V": 357.6, "PBE0-D3(BJ)": 334.9, "r²SCAN-D4": 322.5, "ωB97M(2)": 352.5, "CCSD(T)": 347.1}, "agreement": "They agree on its sign, and span 35 kJ/mol, or 10% of ωB97M-V's.", "the_same_in_plane_waves": {"rev-vdW-DF2": 328.7, "r²SCAN+rVV10": 322.5, "optB88-vdW": 325.9, "RPBE": 308.2}, "PBE0-D3(BJ)_entropy_at_298_K_and_1_bar_J_per_mol_K": 148}, "ceiling_on_the_forward_rate_at_300_°C": {"log10_per_s_in_100_Pa_of_N2": {"ωB97M-V": -14.7, "PBE0-D3(BJ)": -12.6, "r²SCAN-D4": -11.5, "ωB97M(2)": -14.2, "CCSD(T)": -13.7}, "in_ωB97M-V": {"at_high_pressure": {"log10_per_s": -14.7, "Arrhenius_energy_kJ_per_mol": 357, "log10_of_the_prefactor_per_s": 17.9}, "log10_of_the_share_of_10_Pa_of_this_reactant_that_this_step_alone_would_split_at_equilibrium": -10.3}}}, {"reaction": "Al(CH3)2F → Al(CH2)F + CH4", "how": "H moves from C to C through a ring of 4 atoms, and the bond between that C and Al breaks", "products_less_the_molecule": {"enthalpy_at_298_K_kJ_per_mol": {"ωB97M-V": 301.4, "PBE0-D3(BJ)": 302.0, "r²SCAN-D4": 296.3, "ωB97M(2)": 298.1, "CCSD(T)": 285.2}, "agreement": "They agree on its sign, and span 17 kJ/mol, or 6% of ωB97M-V's.", "the_same_in_plane_waves": {"rev-vdW-DF2": 273.7, "r²SCAN+rVV10": 297.7, "optB88-vdW": 275.2, "RPBE": 261.1}, "PBE0-D3(BJ)_entropy_at_298_K_and_1_bar_J_per_mol_K": 131}, "saddle": {"notes": "It's the lowest of 16 tries with the learned potential, refined in PBE0-D3(BJ). It was followed downhill to both sides in PBE0-D3(BJ).", "over_the_molecule": {"enthalpy_at_298_K_kJ_per_mol": {"ωB97M-V": 343.1, "PBE0-D3(BJ)": 326.9, "r²SCAN-D4": 319.0, "ωB97M(2)": 345.8, "CCSD(T)": 339.1}, "agreement": "They agree on its sign, and span 27 kJ/mol, or 8% of ωB97M-V's.", "the_same_in_plane_waves": {"rev-vdW-DF2": 305.0, "r²SCAN+rVV10": 318.4, "optB88-vdW": 310.9, "RPBE": 309.4}, "PBE0-D3(BJ)_entropy_at_298_K_and_1_bar_J_per_mol_K": -12}, "in_PBE0-D3(BJ)": {"imaginary_wavenumber_cm⁻¹": 1230, "breaking": [{"bond": "C–H", "length_Å": 1.681, "PBE0_order": 0.27}, {"bond": "Al–C", "length_Å": 2.167, "PBE0_order": 0.34}], "forming": [{"bond": "C–H", "length_Å": 1.332, "PBE0_order": 0.49}], "atoms_Å": "Al 0.000 0.000 0.000; C 0.490 1.300 1.192; H -0.375 1.733 1.704; H 1.310 2.014 1.138; H 0.002 -0.216 1.732; C -0.814 -1.256 1.567; H -0.573 -2.132 0.955; H -0.564 -1.546 2.591; H -1.887 -1.065 1.537; F 0.417 -0.984 -1.259"}}, "forward_rate_at_300_°C": {"log10_per_s_in_100_Pa_of_N2": {"ωB97M-V": -18.7, "PBE0-D3(BJ)": -17.2, "r²SCAN-D4": -16.5, "ωB97M(2)": -18.9, "CCSD(T)": -18.3}, "in_ωB97M-V": {"at_high_pressure": {"log10_per_s": -18.7, "Arrhenius_energy_kJ_per_mol": 350, "log10_of_the_prefactor_per_s": 13.3}, "log10_of_the_share_of_10_Pa_of_this_reactant_that_this_step_alone_would_split_at_equilibrium": -8.3}}}, {"reaction": "Al(CH3)2F → Al(CH3)2 + F", "how": "a ligand leaves the metal", "products_less_the_molecule": {"enthalpy_at_298_K_kJ_per_mol": {"ωB97M-V": 675.6, "PBE0-D3(BJ)": 644.7, "r²SCAN-D4": 657.4, "ωB97M(2)": 668.8, "CCSD(T)": 672.9}, "agreement": "They agree on its sign, and span 31 kJ/mol, or 5% of ωB97M-V's.", "the_same_in_plane_waves": {"rev-vdW-DF2": 674.9, "r²SCAN+rVV10": 663.3, "optB88-vdW": 672.6, "RPBE": 636.9}, "spin–orbit_shift_within_those_kJ_per_mol (only degenerate radicals' and atoms' first-order lowering)": -1.7, "PBE0-D3(BJ)_entropy_at_298_K_and_1_bar_J_per_mol_K": 129}, "ceiling_on_the_forward_rate_at_300_°C": {"log10_per_s_in_100_Pa_of_N2": {"ωB97M-V": -44.8, "PBE0-D3(BJ)": -42.0, "r²SCAN-D4": -43.1, "ωB97M(2)": -44.2, "CCSD(T)": -44.5}, "in_ωB97M-V": {"at_high_pressure": {"log10_per_s": -44.8, "Arrhenius_energy_kJ_per_mol": 675, "log10_of_the_prefactor_per_s": 16.7}, "log10_of_the_share_of_10_Pa_of_this_reactant_that_this_step_alone_would_split_at_equilibrium": -25.4}}}], "these_channels_together": {"conditions": "10 Pa of the vapour in 100 Pa of N2. In ωB97M-V at 300 °C the fastest is Al(CH3)2F → Al(CH3)F + CH3, which has only a ceiling. It's for single molecules, with no oligomer counted.", "fastest_of_them_at_300_°C": "the same in every method", "log10_of_the_ceiling_on_the_forward_rate_per_s": {"100 °C": {"ωB97M-V": -32.2, "PBE0-D3(BJ)": -29.0, "r²SCAN-D4": -27.3, "ωB97M(2)": -31.5, "CCSD(T)": -30.7}, "200 °C": {"ωB97M-V": -21.6, "PBE0-D3(BJ)": -19.1, "r²SCAN-D4": -17.7, "ωB97M(2)": -21.0, "CCSD(T)": -20.4}, "300 °C": {"ωB97M-V": -14.7, "PBE0-D3(BJ)": -12.6, "r²SCAN-D4": -11.5, "ωB97M(2)": -14.2, "CCSD(T)": -13.7}, "400 °C": {"ωB97M-V": -9.9, "PBE0-D3(BJ)": -8.1, "r²SCAN-D4": -7.1, "ωB97M(2)": -9.5, "CCSD(T)": -9.0}}, "spread_across_methods_in_powers_of_ten": {"100 °C": 4.9, "200 °C": 3.9, "300 °C": 3.2, "400 °C": 2.7}, "°C_at_which_the_ceiling_on_the_forward_rate_reaches_0.01_per_s": {"ωB97M-V": 670, "PBE0-D3(BJ)": 610, "r²SCAN-D4": 580, "ωB97M(2)": 660, "CCSD(T)": 645}, "°C_at_which_Al(CH3)2F → Al(CH3)F + CH3_alone_would_split_1%_of_10_Pa_of_its_reactant_at_equilibrium": {"ωB97M-V": "over 800", "PBE0-D3(BJ)": "over 800", "r²SCAN-D4": 785, "ωB97M(2)": "over 800", "CCSD(T)": "over 800"}}, "species": [{"species": "Al(CH3)2F", "spin_in_ωB97M-V": "singlet", "in_PBE0-D3(BJ)": {"ligands": [{"ligand": "CH3", "count": 2, "distances_Å": {"Al–C": [1.941]}, "summed_bond_order": 0.82, "intrinsic_charge_e": -0.39}, {"ligand": "F", "count": 1, "distances_Å": {"Al–F": [1.66]}, "summed_bond_order": 0.65, "intrinsic_charge_e": -0.61}], "centre's_charge_e": {"intrinsic": 1.38, "Bader": 2.37}, "dipole_moment_D": 1.94, "highest_filled_level_eV": -7.94, "orbital_gap_eV": 7.37, "zero_point_energy_kJ_per_mol": 192.1, "entropy_at_298_K_J_per_mol_K": 341, "atoms_Å": "Al 0.000 0.000 0.000; C 0.647 1.637 0.819; H -0.105 2.428 0.731; H 1.550 2.004 0.326; H 0.859 1.514 1.884; C -0.864 -1.493 0.891; H -0.419 -2.444 0.588; H -0.809 -1.421 1.979; H -1.922 -1.544 0.616; F 0.178 -0.130 -1.645"}}, {"species": "Al(CH3)F", "spin_in_ωB97M-V": "doublet", "in_PBE0-D3(BJ)": {"ligands": [{"ligand": "CH3", "count": 1, "distances_Å": {"Al–C": [1.964]}, "summed_bond_order": 0.88, "intrinsic_charge_e": -0.35}, {"ligand": "F", "count": 1, "distances_Å": {"Al–F": [1.662]}, "summed_bond_order": 0.68, "intrinsic_charge_e": -0.61}], "centre's_charge_e": {"intrinsic": 0.96, "Bader": 1.59}, "atoms_Å": "Al 0.000 0.000 0.000; C 0.825 1.780 -0.108; H 0.170 2.524 -0.560; H 1.094 2.107 0.900; H 1.744 1.709 -0.697; F 0.931 -1.201 0.671"}}, {"species": "CH3", "spin_in_ωB97M-V": "doublet", "in_PBE0-D3(BJ)": {"bond_lengths_Å": {"C–H": [1.08]}, "atoms_Å": "C 0.000 0.000 0.000; H 0.208 0.568 0.894; H -0.318 -1.029 0.076; H 0.110 0.460 -0.970"}}, {"species": "Al(CH3)2", "spin_in_ωB97M-V": "doublet", "in_PBE0-D3(BJ)": {"ligands": [{"ligand": "CH3", "count": 2, "distances_Å": {"Al–C": [1.969]}, "summed_bond_order": 0.87, "intrinsic_charge_e": -0.38}], "centre's_charge_e": {"intrinsic": 0.76, "Bader": 1.49}, "atoms_Å": "Al 0.000 0.000 0.000; C 1.022 0.867 -1.443; H 1.653 1.657 -1.020; H 1.660 0.190 -2.011; H 0.329 1.350 -2.141; C -1.183 1.140 1.086; H -1.712 0.611 1.879; H -0.596 1.945 1.544; H -1.927 1.615 0.437"}}, {"species": "F", "spin_in_ωB97M-V": "doublet"}, {"species": "Al(CH2)F", "spin_in_ωB97M-V": "singlet", "other_low_spins'_electronic_energies_over_it_kJ_per_mol": {"triplet": {"ωB97M-V": 31.9, "PBE0-D3(BJ)": 9.1, "r²SCAN-D4": 2.7, "ωB97M(2)": 27.5}}, "in_PBE0-D3(BJ)": {"ligands": [{"ligand": "CH2", "count": 1, "distances_Å": {"Al–C": [1.818]}, "summed_bond_order": 1.7, "intrinsic_charge_e": -0.57}, {"ligand": "F", "count": 1, "distances_Å": {"Al–F": [1.642]}, "summed_bond_order": 0.69, "intrinsic_charge_e": -0.59}], "centre's_charge_e": {"intrinsic": 1.16, "Bader": 1.97}, "atoms_Å": "Al 0.000 0.000 0.000; C -1.045 -0.954 -1.140; H -0.537 -1.813 -1.585; H -1.533 -0.342 -1.902; F 0.456 0.621 1.450"}}, {"species": "CH4", "spin_in_ωB97M-V": "singlet", "in_PBE0-D3(BJ)": {"bond_lengths_Å": {"C–H": [1.09]}, "atoms_Å": "C 0.000 0.000 0.000; H 0.445 -0.873 -0.475; H -1.022 0.125 -0.354; H -0.004 -0.137 1.080; H 0.582 0.885 -0.251"}}], "relaxed_again_in_plane_waves": {"method": "From the same search, relaxed in rev-vdW-DF2 with the spin held, and with vibrations by finite differences. Its entropy is harmonic, at 1 bar, with softer modes raised to 50 cm⁻¹.", "species": [{"species": "Al(CH3)2F", "in_rev-vdW-DF2": {"spin": "singlet", "entropy_at_298_K_J_per_mol_K": 346, "wavenumbers_cm⁻¹_(imaginary_as_negative)": "-33 7 162 192 207 533 554 623 683 689 709 822 1191 1192 1400 1401 1406 1409 2937 2939 3003 3005 3024 3026"}}]}, "notes_on_the_results": {"doubts": ["The DFT code warned of Al(CH2)F in ωB97M-V (changed spin), so that method's value is less sure.", "The DFT code warned of Al(CH2)F in ωB97M(2) (changed spin), so that method's value is less sure.", "The DFT code warned of Al(CH2)F in r²SCAN-D4 (changed spin, unstable start), so that method's value is less sure."]}, "run_times": ["search over shapes, conformers and spins, with the learned potential OrbMol-v2, 7 runs (4 to 10 atoms): 14 to 39 s each on 4 vCPUs (AMD EPYC, Intel Xeon).", "rev-vdW-DF2 relaxations and vibrations in plane waves, in the DFT code, 2 runs (10 atoms): 526 to 807 s each on 8 vCPUs (AMD EPYC).", "single points in four functionals in plane waves, in the DFT code, 10 runs (1 to 10 atoms): 52 to 361 s each on 8 vCPUs (AMD EPYC).", "PBE0-D3(BJ) relaxations and vibrations, in the DFT code, 8 runs (1 to 10 atoms): 5 to 125 s each on 4 vCPUs (AMD EPYC, Intel Xeon).", "single points in four functionals, with PBE0's charges and bond orders, in the DFT code, 9 runs (1 to 10 atoms): 7 to 58 s each on 4 vCPUs (AMD EPYC, Intel Xeon).", "survey of the ways to fall apart, with the learned potential OrbMol-v2 (10 atoms): 45 s on 4 vCPUs (AMD EPYC).", "CCSD(T) in a triple-zeta basis, and MP2 in a quadruple-zeta one, in the DFT code, 3 runs (9 to 10 atoms): 20 to 28 s each on 8 vCPUs (AMD EPYC).", "CCSD(T) in a triple-zeta basis, and MP2 in a quadruple-zeta one, in the DFT code, 5 runs (1 to 6 atoms): 4 to 24 s each on 4 vCPUs (AMD EPYC).", "search for a saddle point, with the learned potential OrbMol-v2, 2 runs (10 atoms): 162 to 181 s each on 4 vCPUs (AMD EPYC).", "PBE0-D3(BJ) saddle search and vibrations, in the DFT code (10 atoms): 113 s on 4 vCPUs (AMD EPYC)."]}